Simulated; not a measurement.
{"series": "Loss of NCO from In(NCO)Z2 as a radical, in the gas", "what_changes": "the ligand Z, which stays", "about": "These values are gathered from the members' own records, and the series may have further members that aren't given here. A pair of members is compared in the methods that have both. The methods disagree on it if two put it in opposite orders, each by more than any stated margin, and it's otherwise too close to tell if one is within that margin. Signs are counted likewise. A percentage is null where the mean size is within the margin. Agreement between methods doesn't show that they're right.", "quantities": [{"quantity": "the reaction's enthalpy at 298 K, in kJ/mol", "methods_and_checks": ["Single points, in Gaussian bases, on PBE0-D3(BJ) structures, with shared vibrational and spin–orbit terms. CCSD(T) is in a triple-zeta basis, with MP2's correction to quadruple zeta. A member may never have been made. The check that follows covers only the members that are marked as within it. On 36 measured main-group bond enthalpies (nearly all to H, halogens or alkyls, and none of them to Ga or In), ωB97M-V is off by a mean of 10 kJ/mol (3.1%), and passes the marks that were set beforehand."], "members": [{"member": "InH2(NCO) (Z = H)", "ωB97M-V": 395.2, "PBE0-D3(BJ)": 388.9, "r²SCAN-D4": 381.0, "ωB97M(2)": 401.9, "CCSD(T)": 396.7}, {"member": "InMe2(NCO) (Z = Me)", "ωB97M-V": 405.5, "PBE0-D3(BJ)": 398.8, "r²SCAN-D4": 390.1, "ωB97M(2)": 412.1, "CCSD(T)": 407.3}, {"member": "InCl2(NCO) (Z = Cl)", "ωB97M-V": 340.8, "PBE0-D3(BJ)": 331.7, "r²SCAN-D4": 323.0, "ωB97M(2)": 348.3, "CCSD(T)": 342.1}, {"member": "In(NCO)3 (Z = NCO, isocyanato)", "ωB97M-V": 344.1, "PBE0-D3(BJ)": 334.1, "r²SCAN-D4": 320.7, "ωB97M(2)": 350.3, "CCSD(T)": 345.2}], "agreement": {"margin": 4.0, "all methods": {"on_each_member's_sign": {"agree": 4, "disagree": 0}, "on_each_pair's_order": {"agree": 5, "disagree": 0, "too_close_to_tell": 1}}, "PBE0-D3(BJ) against ωB97M-V": {"on_each_member's_sign": {"agree": 4, "disagree": 0}, "on_each_pair's_order": {"agree": 5, "disagree": 0, "too_close_to_tell": 1}, "mean_difference": -8.03, "mean_absolute_difference_as_percent_of_the_mean_size": 2.2, "mean_absolute_difference_in_changes_between_members_as_percent_of_their_mean_size": 5.5}, "r²SCAN-D4 against ωB97M-V": {"on_each_member's_sign": {"agree": 4, "disagree": 0}, "on_each_pair's_order": {"agree": 5, "disagree": 0, "too_close_to_tell": 1}, "mean_difference": -17.7, "mean_absolute_difference_as_percent_of_the_mean_size": 4.8, "mean_absolute_difference_in_changes_between_members_as_percent_of_their_mean_size": 12.2}, "ωB97M(2) against ωB97M-V": {"on_each_member's_sign": {"agree": 4, "disagree": 0}, "on_each_pair's_order": {"agree": 5, "disagree": 0, "too_close_to_tell": 1}, "mean_difference": 6.75, "mean_absolute_difference_as_percent_of_the_mean_size": 1.8, "mean_absolute_difference_in_changes_between_members_as_percent_of_their_mean_size": 1.6}, "CCSD(T) against ωB97M-V": {"on_each_member's_sign": {"agree": 4, "disagree": 0}, "on_each_pair's_order": {"agree": 5, "disagree": 0, "too_close_to_tell": 1}, "mean_difference": 1.42, "mean_absolute_difference_as_percent_of_the_mean_size": 0.4, "mean_absolute_difference_in_changes_between_members_as_percent_of_their_mean_size": 0.9}}}, {"quantity": "the length of the bond that breaks, in Å", "methods_and_checks": ["Relaxed in PBE0-D3(BJ), in the DFT code. On 33 measured gas-phase bond lengths, PBE0-D3(BJ) is off by a mean of 0.009 Å (0.5%), and passes the marks that were set beforehand."], "members": [{"member": "InH2(NCO) (Z = H)", "PBE0-D3(BJ)": 2.048}, {"member": "InMe2(NCO) (Z = Me)", "PBE0-D3(BJ)": 2.075}, {"member": "InCl2(NCO) (Z = Cl)", "PBE0-D3(BJ)": 2.006}, {"member": "In(NCO)3 (Z = NCO, isocyanato)", "PBE0-D3(BJ)": 2.0}]}]}